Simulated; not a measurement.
{"material": "amorphous NbTaO₅ on 4H-SiC", "family": "amorphous insulators on GaN and silicon carbide", "design": {"channel": "4H-SiC", "host": "Nb", "guest": "Ta", "share": 0.5, "nitrogen": 0}, "what": "one cell of amorphous NbTaO₅", "formula": "Nb14Ta14O70", "method": "Quenched from the melt with the learned potential PET-MAD, which also gave the vibrations, and relaxed with its cell in r²SCAN (our DFT code). The gap with vibrations is from one snapshot, so its difference from the gap at rest is noisy. A gap is at Γ. It passes over one filled level for every 20 anions, and up to as many empty ones that are spread over fewer than ten atoms. Our DFT code is version 0.2.0, and VASP is version 6.6.1, in our patched build r10. PET-MAD gives forces in two ways, as the gradient of its energy and by a quicker direct prediction, which needn't agree with it. This cell was quenched with the gradient, and the glasses in the method's own check against measurements with the direct forces. The optical permittivity is from r²SCAN in VASP.", "check_against_measurements": {"summary": "Barriers for holes were compared with 18 photoemission values from three groups, mostly of simple oxides on GaN. A change of insulator within one group's values was 0.63 eV off, against 1.03 eV for predicting no change, but among the metal oxides alone it was hardly better than predicting no change. Barriers for electrons failed the same check (1.6 eV off, no better than no change), and oxynitrides, the interface's own dipole and the other properties are unchecked.", "properties": {"barrier for holes": {"bar": "missed, with an error in a change of 0.63 eV, where 0.5 was allowed and predicting no change gives 1.03", "least_change_taken_as_resolved": "0.65 eV"}}, "failed": {"barrier for electrons": "an error in a change of 1.63 eV, against a bar of 0.50 and 1.60 for predicting no change"}}, "known_limit": "Against 12 measured cases on GaN and SiC, ten of this method's conduction edges were within about 0.8 eV, as often high as low. MgO's was about 3 eV too low, and that of an oxide of Al and Ti 1.5 eV too high. So a change in the barrier for electrons between insulators was no better than predicting none.", "caveats": ["By our own rule, a cell is partly crystallised if its cations' strongest Bragg peak is over half a perfect crystal's. Glassy ones have 0.15 to 0.4 of it, and some lie between.", "The hybrid's gaps of these glasses can miss those of real films by about 2 eV either way. Silica's is 9.9 eV against a measured 8.9 (Afanas'ev and Stesmans, 2000), and MgO's barriers on GaN are 2.3 eV for holes and 0.1 for electrons, against a measured 1.2 and 2.8 (Supardan and colleagues, 2019)."], "quench_ps": 13.8, "partly_crystallised": false, "density_g_cm3": 4.993, "optical_permittivity_zz": 3.752, "gap_ev": {"r2scan": 3.635, "hse06": 4.663, "dielectric_dependent_pbe0": 5.575, "dielectric_dependent_pbe0_with_vibrations": 5.137}, "cations": {"Nb": {"anions_around": 5.571, "median_bond_angstrom": 1.953}, "Ta": {"anions_around": 5.286, "median_bond_angstrom": 1.937}}, "largest_force_left_ev_angstrom": 0.049, "structure_from_learned_potential": {"lattice_angstrom": [[11.826, 0.0, 0.0], [0.0, 11.826, 0.0], [0.0, 0.0, 11.826]], "sites_fractional": [["Nb", 0.3262, 0.3546, 0.9384], ["O", 0.5683, 0.1835, 0.1971], ["O", 0.2655, 0.4976, 0.881], ["O", 0.1113, 0.5126, 0.0545], ["Nb", 0.0016, 0.8079, 0.9764], ["Ta", 0.3322, 0.5178, 0.2234], ["O", 0.9219, 0.4128, 0.1649], ["Ta", 0.9218, 0.7021, 0.271], ["O", 0.582, 0.572, 0.0936], ["O", 0.0775, 0.0505, 0.6509], ["O", 0.8334, 0.4151, 0.4841], ["Ta", 0.4046, 0.1191, 0.7707], ["O", 0.9534, 0.311, 0.9476], ["O", 0.1818, 0.3108, 0.9792], ["O", 0.9486, 0.5506, 0.3525], ["Ta", 0.7213, 0.1305, 0.1642], ["Ta", 0.6697, 0.8707, 0.3324], ["O", 0.7878, 0.6273, 0.2127], ["Nb", 0.1649, 0.3286, 0.3578], ["O", 0.4372, 0.0121, 0.8867], ["O", 0.4264, 0.1663, 0.3779], ["O", 0.7715, 0.7421, 0.7534], ["O", 0.7676, 0.4634, 0.9188], ["O", 0.1509, 0.7184, 0.9483], ["O", 0.7236, 0.0166, 0.2762], ["Nb", 0.2072, 0.8476, 0.4521], ["O", 0.94, 0.0938, 0.3943], ["O", 0.3595, 0.2663, 0.8094], ["Ta", 0.6986, 0.8583, 0.0217], ["Nb", 0.0476, 0.3713, 0.0672], ["Nb", 0.526, 0.5723, 0.9428], ["O", 0.6544, 0.829, 0.1672], ["O", 0.2962, 0.8502, 0.8141], ["O", 0.1847, 0.5155, 0.2951], ["Nb", 0.8736, 0.5416, 0.5696], ["Nb", 0.1675, 0.9376, 0.7456], ["O", 0.8455, 0.1086, 0.598], ["Ta", 0.7987, 0.3091, 0.9113], ["O", 0.7978, 0.2507, 0.2762], ["O", 0.9372, 0.6711, 0.9037], ["Nb", 0.6353, 0.5866, 0.2462], ["O", 0.6803, 0.8665, 0.4981], ["O", 0.8401, 0.5238, 0.7184], ["O", 0.5309, 0.9479, 0.3617], ["O", 0.0255, 0.586, 0.5694], ["O", 0.3199, 0.343, 0.2674], ["Ta", 0.4036, 0.8609, 0.9285], ["O", 0.3361, 0.8895, 0.064], ["O", 0.6066, 0.097, 0.5393], ["O", 0.1055, 0.9116, 0.0582], ["O", 0.7301, 0.2471, 0.0339], ["O", 0.8341, 0.8198, 0.3271], ["Ta", 0.9729, 0.0255, 0.5396], ["O", 0.6187, 0.7107, 0.342], ["Ta", 0.8515, 0.3942, 0.315], ["Nb", 0.9873, 0.1567, 0.2597], ["O", 0.2471, 0.0653, 0.7917], ["O", 0.3978, 0.0802, 0.6179], ["O", 0.3997, 0.68, 0.9429], ["O", 0.8605, 0.8797, 0.9849], ["O", 0.5668, 0.8397, 0.9338], ["O", 0.4853, 0.4307, 0.9073], ["O", 0.056, 0.7288, 0.367], ["O", 0.2366, 0.6803, 0.4683], ["O", 0.7352, 0.7011, 0.9861], ["Ta", 0.7741, 0.8211, 0.6166], ["O", 0.5644, 0.1463, 0.7564], ["Nb", 0.2136, 0.9534, 0.1645], ["Nb", 0.4099, 0.2078, 0.2058], ["O", 0.3985, 0.2612, 0.0576], ["Nb", 0.6977, 0.1059, 0.6715], ["O", 0.7676, 0.2271, 0.7802], ["Ta", 0.1153, 0.5864, 0.4317], ["O", 0.7138, 0.9549, 0.7065], ["O", 0.1889, 0.1968, 0.4148], ["O", 0.3349, 0.9377, 0.4622], ["Ta", 0.7921, 0.6197, 0.8604], ["O", 0.6194, 0.6039, 0.8263], ["O", 0.1555, 0.4279, 0.4813], ["O", 0.9947, 0.3099, 0.3558], ["O", 0.0488, 0.8887, 0.8369], ["O", 0.4692, 0.5438, 0.2906], ["O", 0.1037, 0.0553, 0.2309], ["O", 0.2269, 0.8549, 0.2792], ["O", 0.6966, 0.4532, 0.3056], ["O", 0.1851, 0.8483, 0.616], ["O", 0.0847, 0.9433, 0.4458], ["Nb", 0.2402, 0.607, 0.997], ["O", 0.3251, 0.0807, 0.1833], ["O", 0.2866, 0.6533, 0.1492], ["Ta", 0.4619, 0.049, 0.4681], ["O", 0.1021, 0.2766, 0.1869], ["O", 0.6922, 0.0213, 0.0498], ["O", 0.8929, 0.116, 0.1434], ["O", 0.9145, 0.8824, 0.5873], ["O", 0.7941, 0.6745, 0.5381], ["O", 0.9819, 0.7381, 0.1312], ["O", 0.3489, 0.4691, 0.074]]}, "structure_after_r2scan": {"lattice_angstrom": [[11.701, -0.15, -0.124], [-0.15, 11.867, -0.319], [-0.124, -0.319, 11.877]], "sites_fractional": [["Nb", 0.3398, 0.3598, 0.9459], ["O", 0.572, 0.1837, 0.201], ["O", 0.2636, 0.4907, 0.8903], ["O", 0.1085, 0.509, 0.0569], ["Nb", 0.0014, 0.8025, 0.9728], ["Ta", 0.3323, 0.527, 0.234], ["O", 0.9237, 0.407, 0.1595], ["Ta", 0.9253, 0.71, 0.2698], ["O", 0.5682, 0.5932, 0.1032], ["O", 0.0752, 0.0505, 0.6569], ["O", 0.8302, 0.4202, 0.4721], ["Ta", 0.4063, 0.1108, 0.7734], ["O", 0.957, 0.3006, 0.948], ["O", 0.191, 0.3078, 0.9821], ["O", 0.952, 0.5568, 0.353], ["Ta", 0.7225, 0.1292, 0.161], ["Ta", 0.676, 0.8777, 0.3328], ["O", 0.7908, 0.6285, 0.2159], ["Nb", 0.1724, 0.3318, 0.3589], ["O", 0.4414, 0.9963, 0.8774], ["O", 0.4276, 0.1669, 0.3793], ["O", 0.7774, 0.738, 0.7494], ["O", 0.7683, 0.4569, 0.9086], ["O", 0.1462, 0.7105, 0.9589], ["O", 0.7246, 0.0207, 0.2724], ["Nb", 0.2015, 0.847, 0.4406], ["O", 0.9421, 0.1023, 0.4013], ["O", 0.3723, 0.2596, 0.8215], ["Ta", 0.6953, 0.8526, 0.0199], ["Nb", 0.0583, 0.3619, 0.0667], ["Nb", 0.5407, 0.6065, 0.9402], ["O", 0.6644, 0.8277, 0.1653], ["O", 0.2782, 0.8384, 0.8152], ["O", 0.1796, 0.5134, 0.2926], ["Nb", 0.8738, 0.5465, 0.56], ["Nb", 0.1593, 0.9287, 0.7436], ["O", 0.8438, 0.1007, 0.6002], ["Ta", 0.7999, 0.305, 0.9165], ["O", 0.8023, 0.249, 0.2757], ["O", 0.9285, 0.662, 0.906], ["Nb", 0.6324, 0.5899, 0.2463], ["O", 0.6952, 0.8757, 0.4954], ["O", 0.837, 0.5199, 0.7054], ["O", 0.5342, 0.9487, 0.3633], ["O", 0.0288, 0.5925, 0.5693], ["O", 0.3275, 0.3481, 0.2779], ["Ta", 0.3921, 0.8551, 0.927], ["O", 0.3309, 0.8952, 0.0615], ["O", 0.605, 0.0952, 0.5453], ["O", 0.1011, 0.9186, 0.0491], ["O", 0.729, 0.2418, 0.0348], ["O", 0.8434, 0.8303, 0.3276], ["Ta", 0.9732, 0.024, 0.5406], ["O", 0.6215, 0.7203, 0.3395], ["Ta", 0.8515, 0.4007, 0.3027], ["Nb", 0.9835, 0.1629, 0.2688], ["O", 0.2481, 0.0542, 0.7958], ["O", 0.396, 0.0835, 0.6183], ["O", 0.3894, 0.6784, 0.9429], ["O", 0.8538, 0.8665, 0.986], ["O", 0.5555, 0.8144, 0.9351], ["O", 0.4839, 0.4607, 0.9277], ["O", 0.0627, 0.734, 0.3715], ["O", 0.2437, 0.6846, 0.4597], ["O", 0.7123, 0.6822, 0.9754], ["Ta", 0.7773, 0.8219, 0.6182], ["O", 0.5683, 0.135, 0.766], ["Nb", 0.2076, 0.9635, 0.1636], ["Nb", 0.4148, 0.2152, 0.2105], ["O", 0.4102, 0.2712, 0.0665], ["Nb", 0.6985, 0.099, 0.6765], ["O", 0.7721, 0.2218, 0.7826], ["Ta", 0.1163, 0.587, 0.4325], ["O", 0.714, 0.9495, 0.7125], ["O", 0.1821, 0.199, 0.4104], ["O", 0.3333, 0.9385, 0.4559], ["Ta", 0.7863, 0.6094, 0.8436], ["O", 0.6145, 0.5935, 0.805], ["O", 0.1676, 0.4384, 0.4825], ["O", 0.9976, 0.3206, 0.3531], ["O", 0.0395, 0.8716, 0.8313], ["O", 0.4743, 0.5454, 0.3037], ["O", 0.0981, 0.0577, 0.2331], ["O", 0.2201, 0.8628, 0.2708], ["O", 0.6961, 0.4504, 0.2868], ["O", 0.1807, 0.8507, 0.6072], ["O", 0.0824, 0.9468, 0.4426], ["Nb", 0.2397, 0.6037, 0.0065], ["O", 0.3216, 0.0914, 0.1778], ["O", 0.2928, 0.6587, 0.1598], ["Ta", 0.4597, 0.0512, 0.466], ["O", 0.1076, 0.2757, 0.1898], ["O", 0.683, 0.0131, 0.0453], ["O", 0.893, 0.1141, 0.1436], ["O", 0.9208, 0.8792, 0.5911], ["O", 0.7906, 0.6744, 0.5319], ["O", 0.9837, 0.7448, 0.1333], ["O", 0.3345, 0.4656, 0.0894]]}, "run_times": ["r²SCAN and HSE06 on the channel's crystal in our DFT code (8 atoms): 8 s on 16 vCPUs (Intel Xeon).", "melt and quench of the insulator on the channel with PET-MAD, 10 runs (271 atoms): 747 to 1,619 s each on 16 vCPUs (AMD EPYC, Intel Xeon).", "r²SCAN relaxation of the stack in our DFT code, 10 runs (367 atoms): 195 to 731 s each on 16 vCPUs (AMD EPYC, Intel Xeon).", "melt, quench and vibrations of the glass with PET-MAD, on its energy's gradient, 6 runs (98 atoms): 2,170 to 2,388 s each on 4 vCPUs (Intel Xeon).", "r²SCAN relaxation of the glass in our DFT code, 6 runs (98 atoms): 150 to 991 s each on 16 vCPUs (AMD EPYC, Intel Xeon).", "levels of the glass in our DFT code, once with HSE06 and twice with dielectric-dependent PBE0, 6 runs (98 atoms): 234 to 386 s each on 16 vCPUs (AMD EPYC)."]}